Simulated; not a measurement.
{"formula": "Sr2Zr7O16", "space_group": "R-3", "property": "point defect", "of": {"defect": "Sr on Zr's site", "site": ["Zr", "18f", 0.0015, 0.3715, 0.885]}, "method": {"name": "HSE06 supercell at one k-point, with the atoms held where r²SCAN left them after a search in PBEsol, and corrected for its size", "program": "VASP 6.6.1, with our DFT code for the band gap and the permittivities, and pydefect 0.10.1 for the correction", "known_error": "This sort of defect wasn't checked systematically, but donors' levels deeper than 0.1 eV were 0.3 eV from measured ones on average, and anion vacancies' 0.5 eV; it binds localised holes less deeply than our study in r²SCAN, by up to 2 eV in the widest gaps."}, "notes": ["Charges from 0 to −2 were calculated, in a supercell of 75 atoms whose images lie 9.7 Å apart. There, at one mean-value k-point, away from Γ, VASP relaxed eleven defect structures with PBEsol, and then, with r²SCAN, the best at each charge that the defect held. A relaxation stops, often at its first step in the second functional, once it is predicted to gain under 4 meV more in the first or 8 meV in the second, and that gain is counted. One that runs out of steps may have up to 50 meV left. The size correction (after Kumagai and Oba) uses a static permittivity of 20 to 22 by axis. Of two sites it is on the one that is lowest at a charge of −2, by 0.52 eV in PBEsol. Its other charges were started only there, and on another site its levels may differ.", "This Sr has no valence electron left to give once the defect's charge is −2, so at 0 the further holes are on the host's atoms. Only the nearest neighbours are listed, so longer bonds may be left out.", "The remaining notes are on the crystal's structure and ground state.", "The gap in r²SCAN is typically 20 to 30% too narrow, by our tests."], "caution": "Some of these results are doubtful; see the notes after them.", "structure": {"cell": {"a": 6.417, "c": 26.833}, "sites": [["Sr", "6c", 0, 0, 0.3335], ["Zr", "3a", 0, 0, 0], ["Zr", "18f", 0.0015, 0.3715, 0.885], ["O", "6c", 0, 0, 0.2367], ["O", "6c", 0, 0, 0.4283], ["O", "18f", 0.0057, 0.2802, 0.9577], ["O", "18f", 0.0135, 0.2898, 0.1367]], "relaxed_in": "r²SCAN", "starting_structure": "a calculated one from the Materials Project"}, "values": {"host_band_gap_eV": 5.67, "stable_charges": [0, -1, -2], "further_charges_may_be_stable": true, "transition_levels": [{"charges": "0/-1", "above_valence_band_eV": 0.43, "below_conduction_band_eV": 5.24}, {"charges": "-1/-2", "above_valence_band_eV": 0.94, "below_conduction_band_eV": 4.73}]}, "ground_state": {"method": "r²SCAN", "program": "our DFT code", "energy_above_hull_meV_per_atom": 0, "magnetic_order": "none"}, "notes_on_the_results": {"notes": ["VASP then ran HSE06 on three of the defect's structures and on the perfect cell, with the atoms held. Those are the states that were stable in r²SCAN or might become so, and the hybrid hasn't tested any other charge. The valence-band top is the perfect cell's highest level, moved by r²SCAN's step from its k-point to the true top, and the gap of 5.7 eV is HSE06's by our DFT code.", "As the Fermi level rises through the gap, the defect's charge goes from 0 to −1, then −2. (0/−1) lies 0.43 eV above the valence-band top and 5.24 eV below the conduction-band bottom. (−1/−2) lies 0.94 eV above the valence-band top and 4.73 eV below the conduction-band bottom. No positive state was found to be stable in the gap.", "Counting from the valence-band top, the study from r²SCAN's energies, in the same gap, has (0/−1) unsettled at 0.02 eV; (−1/−2) at 1.21 eV. That study's energy at a charge of −1 isn't plain r²SCAN's, whose self-interaction tends to spread a carrier. The trapped hole's energy is taken from its orbital, as calculated in the same structure without that carrier.", "At a charge of −2, it has 7 O at 2.31 to 2.62 Å, where Zr had 7 O at 2.04 to 2.30 Å. At a charge of −1, with one unpaired electron and 64% of the atoms' spin on one O, it has 7 O at 2.31 to 2.55 Å, where Zr had 7 O at 2.04 to 2.30 Å. At a charge of 0, it has 7 O at 2.30 to 2.57 Å, where Zr had 7 O at 2.04 to 2.30 Å, and one O atom has moved 1.7 Å off its site, and two O have formed a bond of 1.51 Å.", "At a charge of 0, HSE06 leaves a force of 1.0 eV/Å, net of any in the perfect cell, on an atom, so that state might gain up to some tenths of an eV by relaxing. With self-interaction taken out, the study in r²SCAN traps a hole 1.21 eV from the valence-band top, at a charge of −1. Methods can differ by half an eV or more on such a carrier, even on one structure.", "No run was made at a positive charge, since the search stops where PBEsol shows no level of the defect's own for more holes, so such a state isn't ruled out.", "HSE06 often makes so wide a gap too narrow, by a few tenths of an eV or, in the widest, by over 2 eV, so levels may lie further from one edge or both than is given, and one just inside the true gap may be missed."]}, "run_times": {"this_property": ["Our DFT code, r²SCAN single point (25 atoms, 32 k-points): 5 s on 4 vCPUs (AMD EPYC 9R45).", "Our DFT code, HSE06 single point with band energies (25 atoms, 25 k-points, bands at 3 k-points): 96 s on 16 vCPUs (AMD EPYC).", "Our DFT code, r²SCAN single point with band energies (25 atoms, 81 k-points, bands at 4 k-points): 15 s on 4 vCPUs (Intel Xeon 6975P-C).", "Our DFT code, r²SCAN DFPT Γ-point phonons, permittivity and Born charges with their ground state (25 atoms, 32 k-points, further k-points of its own for the field's response): 51 s on 16 vCPUs (AMD EPYC).", "pydefect, finite-size charge corrections, 20 runs: 2 to 4 s each on 4 vCPUs, summing to 55 s.", "Its runs, timed or not, include those on the perfect crystal, and the semilocal search for the defect's structures."]}}